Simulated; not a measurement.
{"conductor": "Cu (fcc)", "boundary": "Σ5 (210)[001] symmetric tilt boundary", "disorientation_deg": 36.9, "guest": "W", "series": ["The resistance that guests add to the Σ5 (210)[001] symmetric tilt boundary of Cu (fcc)", "The resistance that W adds to conductors' grain boundaries"], "method": "Landauer transmission at zero bias between two semi-infinite perfect crystals, from plane-wave PAW DFT in our DFT code, in r²SCAN, PBEsol and LAK (the meta-GGA of Lebeda, Aschebrock and Kümmel), all on one structure. The junction's potential comes from a slab of 61 atoms, with about 15 Å or more of each crystal, k-points that span 38 Å or more, a Gaussian smearing of 0.1 eV and no search for lower electronic states. Each crystal's potential comes from a bulk run of its own. The plane waves fade out smoothly around 450 eV in r²SCAN, 360 eV in PBEsol and 570 eV in LAK. The conductance per area, G, is averaged over the electrons' energies at 300 K, with the atoms at rest, and is summed over 1,105 inequivalent k-points in r²SCAN, which the program refined. With G₁ and G₂ the perfect crystals' ballistic conductances, the specific resistance is 1/G − (1/G₁ + 1/G₂)/2, a formula that takes the arriving electrons' directions to be randomised. 1 fΩ m² is 10⁻¹⁵ Ω m². Those sizes and methods are of the cell with 7.0 guests per nm². The clean boundary has the same cutoffs, in its own repeat.", "structure_found_by": "The clean boundary is flat, ordered and at 0 K. 1,082 trials on interatomic potentials, ranked by the learned potential PET-MAD, proposed its forms. r²SCAN relaxed the best in a periodic bicrystal, whose boundaries are about 12 Å apart, and this is the lowest that ended soundly, or the simplest that ties with it. It was then set between two perfect crystals at r²SCAN's lattice, which were held at the offset of that bicrystal's grains, and r²SCAN relaxed the 19 Å between them again, in a slab with about 7 Å or more of each. At 1.17 guests per nm², a learned potential proposed the guest's sites, r²SCAN relaxed 6 of them, and the lowest sound one was taken. Each denser cell starts from that site in a smaller repeat, with no new search, so it needn't be the lowest form at its coverage, and whether it would form wasn't calculated. Every cell was relaxed as a bicrystal with guests at one of its two boundaries, whose grains could part and slide, and then between perfect crystals as the clean one was. The guests are an ordered array, and not a random one. The dilute guest had no moment over 0.1 μB, so no cell has spin.", "tests": "On 15 ordered grain boundaries in 11 conductors, 25 Å of each crystal in the slab changed the resistance by at most 0.5%. Relaxing a region about 10 Å thicker around each of those boundaries changed its resistance by at most 2%. As a second code, SIESTA with TBtrans repeated 200 of our smaller ordered boundaries in PBEsol, on the same structures and by the same formula. Of those, 95 had a guest, and 183 were drawn at random. It gave no result on 2 more. Our DFT code's whole resistance differed from SIESTA's by a median 1.3%, and by at most 20%. In seven null tests, in which the guest was the host's own atom in a shaken supercell, the resistance came within 1.5% of the clean boundary's, and our margin for a real change is twice that. Without the refined run, what the guests add in the main method moved by a median 0.2% of the clean boundary's resistance, and by at most 3%, in 51 cells of 19 cases. A null test at copper's coherent twin was then 3.6% off, so without that run the margin is 7% at a boundary that reflects under a tenth.", "lab_check": "We found no usable measurement of what a known amount of an impurity adds to a boundary's resistance. On elemental metals' clean boundaries this method missed its lab check, as in earlier studies, since real polycrystals resisted up to several times as much.", "the_dilute_site": {"about": "In r²SCAN, PBEsol and RPBE, on r²SCAN's structures, scaled to each method's lattice, at a fixed length and at 0 K. A negative energy favours the boundary over the guest's lowest site in the bulk. In 20 tests, twice the area moved such an energy by about 0.04 eV on average (3 to 6% of the mean size), and by 0.2 eV at most. The lab check above isn't of these energies.", "sort": "in place of Cu", "distance_from_the_boundary's_plane_A": 0.0, "segregation_energy_eV": {"r²SCAN": -0.32, "PBEsol": -0.34, "RPBE": -0.16}}, "by_coverage": [{"guests_per_nm2": 1.17, "guests'_spacing_along_their_rows_and_between_those_A": [8.8, 9.8], "doubts": ["Some of these results are doubtful; see the notes after them."], "results": {"r²SCAN": {"specific_resistance_fOhm_m2": 0.467, "conductance_per_fOhm_m2": 0.7513, "perfect_crystal's_ballistic_conductance_per_fOhm_m2": 1.16, "percent_of_channels_reflected": 35.1, "program's_estimate_of_the_k_sum's_error_in_the_conductance_percent": 0.8}, "PBEsol": {"specific_resistance_fOhm_m2": 0.469, "conductance_per_fOhm_m2": 0.7509, "perfect_crystal's_ballistic_conductance_per_fOhm_m2": 1.16, "percent_of_channels_reflected": 35.2, "program's_estimate_of_the_k_sum's_error_in_the_conductance_percent": 0.8}, "LAK": {"specific_resistance_fOhm_m2": 0.467, "conductance_per_fOhm_m2": 0.75, "perfect_crystal's_ballistic_conductance_per_fOhm_m2": 1.15, "percent_of_channels_reflected": 35.0, "program's_estimate_of_the_k_sum's_error_in_the_conductance_percent": 0.8}}, "clean_boundary's_specific_resistance_fOhm_m2": {"r²SCAN": 0.141, "PBEsol": 0.139, "LAK": 0.145}, "added_resistance_fOhm_m2": {"r²SCAN": 0.326, "PBEsol": 0.33, "LAK": 0.322}, "added_as_percent_of_the_clean": {"r²SCAN": 231, "PBEsol": 237, "LAK": 222}, "agreement": "All 3 methods with a value have it raise the resistance, by 222% to 237%.", "in_r²SCAN": {"guest's_neighbours_within_1.25_times_its_shortest_bonds_A": {"Cu": [2.62, 2.62, 2.63, 2.63, 2.67, 2.67, 2.67, 2.67, 2.68, 2.68, 2.7, 2.7]}, "widening_over_the_clean_boundary_A": 0.05, "grains'_slide_from_the_start_A": 0.0, "largest_change_in_a_distance_under_3.5_A_from_the_start_A": 0.01, "guest's_Bader_charge_e": 0.62}, "notes_on_the_results": {"doubts": ["In r²SCAN and PBEsol and LAK this cell or the clean one lacks the second, refined self-consistent run, so their difference is less sure."]}}, {"guests_per_nm2": 3.5, "guests'_spacing_along_their_rows_and_between_those_A": [4.4, 6.5], "doubts": ["Some of these results are doubtful; see the notes after them."], "results": {"r²SCAN": {"specific_resistance_fOhm_m2": 0.772, "conductance_per_fOhm_m2": 0.6112, "perfect_crystal's_ballistic_conductance_per_fOhm_m2": 1.16, "percent_of_channels_reflected": 47.2, "program's_estimate_of_the_k_sum's_error_in_the_conductance_percent": 0.6}, "PBEsol": {"specific_resistance_fOhm_m2": 0.764, "conductance_per_fOhm_m2": 0.6151, "perfect_crystal's_ballistic_conductance_per_fOhm_m2": 1.16, "percent_of_channels_reflected": 47.0, "program's_estimate_of_the_k_sum's_error_in_the_conductance_percent": 0.7}, "LAK": {"specific_resistance_fOhm_m2": 0.777, "conductance_per_fOhm_m2": 0.6089, "perfect_crystal's_ballistic_conductance_per_fOhm_m2": 1.16, "percent_of_channels_reflected": 47.3, "program's_estimate_of_the_k_sum's_error_in_the_conductance_percent": 0.7}}, "clean_boundary's_specific_resistance_fOhm_m2": {"r²SCAN": 0.141, "PBEsol": 0.139, "LAK": 0.145}, "added_resistance_fOhm_m2": {"r²SCAN": 0.631, "PBEsol": 0.625, "LAK": 0.632}, "added_as_percent_of_the_clean": {"r²SCAN": 446, "PBEsol": 449, "LAK": 435}, "agreement": "All 3 methods with a value have it raise the resistance, by 435% to 449%.", "in_r²SCAN": {"guest's_neighbours_within_1.25_times_its_shortest_bonds_A": {"Cu": [2.62, 2.62, 2.65, 2.65, 2.66, 2.66, 2.69, 2.69, 2.69, 2.69, 2.69, 2.69]}, "widening_over_the_clean_boundary_A": 0.11, "grains'_slide_from_the_start_A": 0.0, "largest_change_in_a_distance_under_3.5_A_from_the_start_A": 0.12, "guest's_Bader_charge_e": 0.64}, "notes_on_the_results": {"doubts": ["In r²SCAN and PBEsol and LAK this cell or the clean one lacks the second, refined self-consistent run, so their difference is less sure."]}}, {"guests_per_nm2": 7.0, "guests'_spacing_along_their_rows_and_between_those_A": [3.6, 4.0], "doubts": ["Some of these results are doubtful; see the notes after them."], "results": {"r²SCAN": {"specific_resistance_fOhm_m2": 1.1, "conductance_per_fOhm_m2": 0.5098, "perfect_crystal's_ballistic_conductance_per_fOhm_m2": 1.16, "percent_of_channels_reflected": 56.0, "program's_estimate_of_the_k_sum's_error_in_the_conductance_percent": 0.7}, "PBEsol": {"specific_resistance_fOhm_m2": 1.06, "conductance_per_fOhm_m2": 0.5191, "perfect_crystal's_ballistic_conductance_per_fOhm_m2": 1.16, "percent_of_channels_reflected": 55.3, "program's_estimate_of_the_k_sum's_error_in_the_conductance_percent": 0.7}, "LAK": {"specific_resistance_fOhm_m2": 1.14, "conductance_per_fOhm_m2": 0.4997, "perfect_crystal's_ballistic_conductance_per_fOhm_m2": 1.15, "percent_of_channels_reflected": 56.7, "program's_estimate_of_the_k_sum's_error_in_the_conductance_percent": 0.7}}, "clean_boundary's_specific_resistance_fOhm_m2": {"r²SCAN": 0.141, "PBEsol": 0.139, "LAK": 0.145}, "added_resistance_fOhm_m2": {"r²SCAN": 0.957, "PBEsol": 0.926, "LAK": 0.99}, "added_as_percent_of_the_clean": {"r²SCAN": 678, "PBEsol": 666, "LAK": 683}, "agreement": "All 3 methods with a value have it raise the resistance, by 666% to 683%.", "in_r²SCAN": {"guest's_neighbours_within_1.25_times_its_shortest_bonds_A": {"Cu": [2.66, 2.66, 2.66, 2.66, 2.66, 2.66, 2.68, 2.68, 2.68, 2.68, 2.76, 2.76]}, "widening_over_the_clean_boundary_A": 0.24, "grains'_slide_from_the_start_A": 0.0, "largest_change_in_a_distance_under_3.5_A_from_the_start_A": 0.17, "guest's_Bader_charge_e": 0.7}, "notes_on_the_results": {"doubts": ["In r²SCAN and PBEsol and LAK this cell or the clean one lacks the second, refined self-consistent run, so their difference is less sure."]}}], "the_boundary": {"about": "In r²SCAN, for the clean boundary in the periodic bicrystal. A bond joins atoms within 3.05 Å. An atom is disturbed if its neighbours lie, as a root mean square, over a tenth of the shortest bond from their places in either grain.", "lattice_constants_A": [3.576, 3.576, 3.576], "energy_J_m2": 0.999, "excess_volume_A3_per_A2": 0.35, "repeat's_area_A2": 14.3, "the_boundary's_plane_is": "a mirror", "disturbed_atoms_per_nm2": 35.0, "net_bonds_missing_per_nm2": 21.0, "shortest_distances_A": {"bicrystal": {"Cu–Cu": 2.27}, "bulk": {"Cu–Cu": 2.53}}}, "structure_at_7.0_guests_per_nm2": {"guest's_place_among_the_atoms_between_counted_from_0": 11, "repeat_in_the_plane_A": [[3.5757, 0.0, 0.0], [-1.7878, 3.9977, 0.0]], "lower_crystal": {"fills_the_heights_below_A": 2.986, "vectors_A": [[-3.5757, 0.0, 0.0], [-1.7878, -3.9977, 0.0], [-1.7878, -1.5991, 0.7995]], "atoms_A": [["Cu", 0.891, 3.184, 6.584]]}, "atoms_between_A": [["Cu", 0.891, 1.586, 3.381], ["Cu", 0.891, 3.985, 4.188], ["Cu", -0.897, 2.387, 4.981], ["Cu", 0.891, 0.786, 5.783], ["Cu", 0.891, 3.182, 6.589], ["Cu", 2.679, 1.579, 7.384], ["Cu", -0.897, 3.977, 8.187], ["Cu", 0.891, 2.38, 8.966], ["Cu", 2.679, 0.763, 9.806], ["Cu", -0.897, 3.202, 10.642], ["Cu", 0.891, 1.631, 11.306], ["W", 2.679, 0.031, 12.463], ["Cu", 0.891, 1.631, 13.621], ["Cu", -0.897, 3.202, 14.285], ["Cu", 2.679, 0.763, 15.121], ["Cu", 0.891, 2.38, 15.961], ["Cu", -0.897, 3.977, 16.74], ["Cu", 2.679, 1.579, 17.543], ["Cu", 0.891, 3.183, 18.339], ["Cu", 0.891, 0.787, 19.145], ["Cu", -0.897, 2.387, 19.946], ["Cu", 0.891, 3.985, 20.739], ["Cu", 0.891, 1.586, 21.547]], "upper_crystal": {"fills_the_heights_above_A": 21.941, "vectors_A": [[3.5757, 0.0, 0.0], [1.7878, 3.9977, 0.0], [1.7878, 1.5991, 0.7995]], "atoms_A": [["Cu", 0.891, 3.184, 18.343]]}}, "run_times": ["r²SCAN relaxation between two leads, in our DFT code, 2 runs (41 atoms): 29 to 99 s each on 16 vCPUs (AMD EPYC, Intel Xeon).", "r²SCAN relaxation of a bicrystal and its third vector, in our DFT code (180 atoms): 155 s on 32 vCPUs (AMD EPYC).", "r²SCAN relaxation of a bicrystal and its third vector, in our DFT code (180 atoms): 12 s on one H200.", "r²SCAN relaxation between two leads, in our DFT code, 2 runs (82 to 246 atoms): 120 to 755 s each on 32 vCPUs (AMD EPYC, Intel Xeon).", "r²SCAN transmission in our DFT code (366 atoms): 299 s on one H100.", "PBEsol transmission in our DFT code (366 atoms): 276 s on one H100.", "LAK transmission in our DFT code (366 atoms): 407 s on one H100.", "r²SCAN transmission in our DFT code, 2 runs (61 atoms): 501 to 3,559 s each on 16 vCPUs (Intel Xeon).", "PBEsol transmission in our DFT code, 2 runs (61 atoms): 402 to 640 s each on 16 vCPUs (AMD EPYC, Intel Xeon).", "LAK transmission in our DFT code, 2 runs (61 atoms): 407 to 4,030 s each on 16 vCPUs (AMD EPYC, Intel Xeon).", "r²SCAN relaxation of a bicrystal and its third vector, in our DFT code, 4 runs (30 to 60 atoms): 8 to 67 s each on 16 vCPUs (AMD EPYC).", "r²SCAN transmission in our DFT code (122 atoms): 1,098 s on 32 vCPUs (Intel Xeon).", "PBEsol transmission in our DFT code (122 atoms): 1,157 s on 32 vCPUs (Intel Xeon).", "LAK transmission in our DFT code (122 atoms): 1,897 s on 32 vCPUs (Intel Xeon)."]}